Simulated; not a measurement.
{"formula": "CaAg2Al2", "space_group": "I4/mmm", "property": "orbital make-up of the electronic states", "method": {"name": "r²SCAN, with Löwdin's projections of the states", "program": "our DFT code", "known_error": "In our tests on 61 crystals, our DFT code and VASP agreed within 0.05 eV on a centre and 1 point on a share nine times in ten, but another choice of orbitals often changes a share by 10 to 60% of itself, and typically moves a centre by 0.1 eV, or by 0.3 for an early metal's d and 0.7 for a metal's p."}, "notes": ["Our DFT code projects the states on free atoms' orbitals, made orthogonal by Löwdin's method, and our own script averages over energy, so counts and shares are approximate.", "A shell's centre is the mean energy of the middle 80% of its filled states, over all its element's atoms, and its marks are the means around their 10% and 90% points. Its count includes its share of the bonds, so a formally empty shell has one too.", "Energies are from the Fermi level, and states are counted down to −12 eV, or −17 for Al 3p. A shell may have gaps between its marks, so its centre is a mean and needn't be a level. Weight in a distant band can pull a mark far out, and the centre too.", "Densities of states are of both spins, and are converged to about 5%, except beside narrow peaks and in dips. Those at the Fermi level are averaged over about 0.1 eV, so beside a steep edge they take in its tail.", "The rest of the states lies in shells that aren't named, such as most elements' outer s, or in no orbital, as between the atoms. Most metals' empty p shells aren't projected on, so their neighbours' counts and shares take in part of that weight.", "The empty d shell of Ca is projected on for the shares, and not for the counts.", "The d shell of Ca is wide enough to take in part of the neighbours' states, so its weight at the Fermi level can be too high."], "values": {"filled_shells": {"Ag 4d": {"electrons_per_atom": 9.8, "centre_eV": -5.58, "lower_mark_eV": -6.3, "upper_mark_eV": -4.6}, "Al 3p": {"electrons_per_atom": 2.5, "centre_eV": -2.95, "lower_mark_eV": -6.8, "upper_mark_eV": -0.4}}, "states_at_the_fermi_level_per_eV_per_atom": 0.47, "mean_states_per_eV_per_atom_in_ranges_from_the_fermi_level": {"−1.5 to 0 eV": 0.42, "−0.3 to 0 eV": 0.49, "0 to 0.3 eV": 0.43, "0 to 1.5 eV": 0.36}, "shares_at_the_fermi_level_percent": {"Al 3p": 50, "Ca 3d": 21, "Ag 4d": 6, "the rest": 23}, "states_at_the_fermi_level_per_eV_per_atom_of_its_element": {"Ca 3d": 0.49, "Ag 4d": 0.076, "Al 3p": 0.59}}, "structure": {"cell": {"a": 4.229, "c": 11.615}, "sites": [["Ca", "2a", 0, 0, 0], ["Ag", "4e", 0, 0, 0.3823], ["Al", "4d", 0, 0.5, 0.25]], "relaxed_in": "r²SCAN", "starting_structure": "a calculated one from the Open Quantum Materials Database"}, "ground_state": {"method": "r²SCAN", "program": "our DFT code", "energy_above_hull_meV_per_atom": 62, "magnetic_order": "none"}, "notes_on_the_results": {"notes": ["Within 1.5 eV of the Fermi level the density of states, per eV and atom and averaged over about 0.1 eV, is highest (0.51) at −0.40 eV. Within 1.5 eV of the Fermi level it is lowest (0.27) at the upper end of that range."]}, "run_times": {"this_property": ["Our DFT code, r²SCAN single point with density of states, 2 runs (5 atoms, 9×9×9 k-mesh, 17×17×17 k-mesh for the density of states): 5 to 16 s each on 16 vCPUs (AMD EPYC).", "Of these, the runs added for the analysis of the shells (methods run: r²SCAN) used 80 vCPU-seconds.", "Of these, the runs added for the analysis of the Fermi level (methods run: r²SCAN) used 4.3 vCPU-minutes.", "A calculation may also rest on runs that weren't added for it."]}}